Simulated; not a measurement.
{"formula": "Sr3Al2P4", "space_group": "C2/c", "property": "point defect", "of": {"defect": "interstitial Al"}, "method": {"name": "r²SCAN supercell at one k-point, searched from several starting structures in PBEsol, corrected for its size, and set against HSE06's band edges", "program": "VASP 6.6.1, with our DFT code for the band edges and the permittivity, and pydefect 0.10.1 for the correction", "known_error": "This sort of defect wasn't checked systematically, but donors' levels deeper than 0.1 eV were 0.4 eV from measured ones on average, and anion vacancies' 0.6 eV; formation energies were 0.5 eV off for Schottky and Frenkel pairs, nearly all in halides, and a like calculation of neutral oxygen vacancies was 0.8 eV off."}, "notes": ["Charges from +3 to −1 were calculated, in a supercell of 54 atoms whose images lie 10.2 Å apart. There, at one mean-value k-point, away from Γ, VASP relaxed 14 defect structures with PBEsol, and then, with r²SCAN, the best at each charge that the defect held. A relaxation stops, often at its first step in the second functional, once it is predicted to gain under 4 meV more in the first or 8 meV in the second, and that gain is counted. One that runs out of steps may have up to 50 meV left. The size correction (after Kumagai and Oba) uses a static permittivity of 13.3 to 17.2 by axis.", "The remaining notes are on the crystal's structure and ground state.", "The gap in r²SCAN is typically 20 to 30% too narrow, by our tests."], "caution": "The crystal's structure or ground state is in some doubt; see the notes after the results.", "structure": {"cell": {"a": 13.199, "b": 10.184, "c": 6.682, "beta": 91.21}, "sites": [["Sr", "4e", 0, 0.0983, 0.25], ["Sr", "8f", 0.1226, 0.3692, 0.5427], ["Al", "8f", 0.2051, 0.1231, 0.9197], ["P", "8f", 0.1186, 0.3225, 0.0237], ["P", "8f", 0.1608, 0.0789, 0.5789]], "relaxed_in": "r²SCAN", "starting_structure": "a calculated one from the Materials Project"}, "values": {"host_band_gap_eV": 1.98, "stable_charges": [3, 2, 1, 0, -1], "transition_levels": [{"charges": "+3/+2", "above_valence_band_eV": 1.22, "below_conduction_band_eV": 0.75}, {"charges": "+2/+1", "above_valence_band_eV": 1.35, "below_conduction_band_eV": 0.63}, {"charges": "+1/0", "above_valence_band_eV": 1.52, "below_conduction_band_eV": 0.45}, {"charges": "0/-1", "above_valence_band_eV": 1.92, "below_conduction_band_eV": 0.06}], "formation_energy_with_fermi_level_at_valence_band_top_eV": {"+3": -0.98, "+2": 0.24, "+1": 1.59, "0": 3.12, "-1": 5.04}, "formation_energy_with_fermi_level_in_mid_gap_eV": 1.99, "growth_for_these_energies": {"favours_the_defect": "most", "chemical_potentials_from_elements_at_0_K_eV": {"Al": 0.0}, "in_equilibrium_with": ["elemental Al"]}, "opposite_growth": {"chemical_potentials_from_elements_at_0_K_eV": {"Al": -1.34}, "in_equilibrium_with": ["solid Sr₃P₄ from the Materials Project"], "adds_to_formation_energy_eV": 1.34}, "unpaired_electrons": {"+3": 0, "+2": 1, "+1": 0, "0": 1, "-1": 0}, "capture_of_a_carrier": {"charge_before": 2, "captures": "hole", "zero_phonon_line_eV": 1.22, "relaxation_energy_eV": 0.33, "mean_phonon_energy_meV": 33, "huang_rhys_factor": 9.8, "classical_barrier_to_nonradiative_capture_eV": 0.62, "emission_peak_if_radiative_eV": 0.9, "emission_width_at_300_K_eV": 0.33}}, "ground_state": {"method": "r²SCAN", "program": "our DFT code", "energy_above_hull_meV_per_atom": 0, "magnetic_order": "none"}, "notes_on_the_results": {"notes": ["Aligned by the mean electrostatic potential, HSE06's valence-band top lies 0.28 eV below r²SCAN's, and its conduction-band bottom 0.07 eV above r²SCAN's, whose gap is 1.62 eV with the supercell's settings. Unless it is said below, a deep level stays put while those edges move, so its depth changes by that edge's shift.", "At a charge of +3, it has 4 P at 2.41 to 2.47 Å. At a charge of +2, with one unpaired electron and 38% of the atoms' spin on two Al, it has 4 P at 2.45 to 2.56 Å. At a charge of +1, it has 4 P at 2.56 to 2.69 Å, 2 Al at 3.03 to 3.08 Å and 1 Sr at 3.04 Å. At a charge of 0, with one unpaired electron and 37% of the atoms' spin on one Al and one Sr, it has 3 P at 2.51 to 2.95 Å, 1 Al at 2.76 Å and 2 Sr at 2.99 to 3.04 Å. At a charge of −1, it has 3 P at 2.51 to 2.94 Å, 1 Al at 2.62 Å and 1 Sr at 2.90 Å.", "At a charge of +2 the defect can capture a hole from the valence-band top, which frees 1.22 eV. The atoms then move, by 2.5 amu^½ Å in mass-weighted distance, and give 0.33 eV to phonons, so the emission peaks at 0.90 eV. Of that relaxation, 0.11 eV is the correction for the cell's size, mostly for the ions' polarisation beyond it. The motion and its forces are only those within the cell. By the forces that set off that motion, the phonons' mean energy is 33 meV, and so the Huang–Rhys factor is 9.8. That makes the band 0.25 eV wide at half its height in the cold, and 0.33 eV at 300 K. The two states' parabolas cross 0.62 eV up, which is the classical barrier to capture without light. Any error in HSE06's gap passes into these energies. Stiff modes rule the phonons' mean energy, so the Huang–Rhys factor is a lower bound. In our tests in GaN, this method's emission peaks were 0.15 to 0.9 eV too low.", "With the Fermi level less than 0.33 eV above the valence-band top its energy is below zero, so it would form until it had pushed the Fermi level back.", "The level (0/−1) lies inside r²SCAN's own conduction band, and would leave the gap if it moved with that edge to HSE06's. The level (0/−1) lies so near the conduction-band bottom that the charge −1 may not be stable. The charges +2 and +1 are stable by 0.09 eV at most, which is within this method's error, so they may not all be stable. Each charge's spin was chosen at a k-point that splits degenerate levels, and in PBEsol unless another came close there, so a higher one may be the true one. Only its likeliest places were calculated, so a lower one may have been missed. Only the nearest neighbours are listed, so longer bonds may be left out.", "The remaining notes are on the crystal's structure and ground state.", "Learned potentials relaxed some other structures of this formula and put them higher, and DFT didn't calculate them, so one may still be lower."]}, "run_times": {"this_property": ["Our DFT code, r²SCAN single point (18 atoms, 24 k-points): 9 s on 4 vCPUs (AMD EPYC).", "Our DFT code, HSE06 single point (18 atoms, 36 k-points): 84 s on 32 vCPUs (AMD EPYC).", "Our DFT code, r²SCAN single point with band energies (18 atoms, 50 k-points, bands at 4 k-points): 13 s on 4 vCPUs (AMD EPYC).", "Our DFT code, r²SCAN DFPT Γ-point phonons, permittivity and Born charges with their ground state (18 atoms, 32 k-points, further k-points of its own for the field's response): 81 s on 16 vCPUs (AMD EPYC).", "pydefect, finite-size charge corrections, 19 runs: 2 to 4 s each on 4 vCPUs (AMD EPYC), summing to 55 s.", "Its runs, timed or not, include those on the perfect crystal, and any on an element, but not those behind its hull of competing phases."]}}